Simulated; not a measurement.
{"formula": "KMgZnBr5", "space_group": "C2/c", "property": "spin–orbit splittings at the band edges", "method": {"name": "r²SCAN with spin–orbit coupling", "program": "dft", "known_error": "In our tests on 11 semiconductors with no atom heavier than tellurium, r²SCAN's split-off energies were typically 5% under the measured ones (in Carrier and Wei, arXiv:cond-mat/0403409), while its gaps are usually too narrow, and its spin splittings have had only one test against measurement (Sakano et al., arXiv:1205.3005)."}, "notes": ["The bands, and so the gap, were made self-consistent with spin–orbit coupling, with no atom moved.", "The crystal has an inversion, which with time reversal keeps every level twofold, so no band's spins are split.", "The remaining notes are on the crystal's structure and ground state.", "The gap of a halide in r²SCAN+rVV10 is typically 25 to 35% too narrow, by our tests."], "values": {"r²SCAN_gap_without_the_coupling_eV": 4.2, "r²SCAN_gap_with_the_coupling_eV": 4.09, "valence_top_at": "Γ", "conduction_bottom_at": "Γ", "valence_spin_splitting_meV": 0, "valence_spin_splitting_coefficient_α_eV_Å": 0, "conduction_spin_splitting_meV": 0, "conduction_spin_splitting_coefficient_α_eV_Å": 0}, "structure": {"cell": {"a": 8.996, "b": 11.885, "c": 9.555, "beta": 112.12}, "sites": [["K", "4e", 0, 0.3493, 0.25], ["Mg", "4a", 0, 0, 0], ["Zn", "4e", 0, 0.6857, 0.25], ["Br", "4e", 0, 0.0779, 0.25], ["Br", "8f", 0.1213, 0.2041, 0.6115], ["Br", "8f", 0.1885, 0.4296, 0.9468]], "relaxed_in": "r²SCAN+rVV10", "starting_structure": "a calculated one from the Alexandria database"}, "ground_state": {"method": "r²SCAN+rVV10", "program": "dft", "energy_above_hull_meV_per_atom": 26, "magnetic_order": "none"}, "notes_on_the_results": {"notes": ["Without the coupling, neither edge is a threefold level that lies clear of the other bands, so no split-off energy is given."]}, "run_times": {"this_property": ["r²SCAN single point (16 atoms, 3×3×3 k-mesh): 13 s on 4 vCPUs (Intel Xeon).", "r²SCAN single point (16 atoms, 96 k-points): 8 s on 16 vCPUs (Intel Xeon).", "r²SCAN single point with band energies (16 atoms, 3×3×3 k-mesh, bands at 55 k-points): 11 s on 16 vCPUs (Intel Xeon).", "r²SCAN single point with band energies (16 atoms, 3×3×3 k-mesh, bands at 5 k-points): 18 s on 4 vCPUs (Intel Xeon).", "r²SCAN+SOC single point with band energies (16 atoms, 3×3×3 k-mesh, with a search for the band edges over many further k-points): 21 s on 16 vCPUs (Intel Xeon).", "Together these used 13 vCPU-minutes."]}}